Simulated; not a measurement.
{"formula": "GaN", "space_group": "P6_3mc", "property": "point defect", "of": {"defect": "Er on Ga's site"}, "method": {"name": "HSE06 supercell at one k-point, with the atoms relaxed from where r²SCAN left them after a search in PBEsol, and corrected for its size, with r²SCAN's changes of energy in a larger supercell of 140 atoms, with the 4f electrons of Er held in the core, as many as Er³⁺ has", "program": "VASP 6.6.1, with our DFT code for the band gap and the permittivities, and pydefect 0.10.1 for the correction", "known_error": "This sort of defect wasn't checked systematically, but donors' levels deeper than 0.1 eV were 0.3 eV from measured ones on average, and anion vacancies' 0.5 eV; any level at which the 4f shell of Er gains or loses an electron is missing, and so is any charge that needs one; those tests had no larger supercell and no relaxation in the hybrid. This method failed a later check on impurities of many sorts, though it would have passed without the cases in Ge. It missed 11 of 52 measured levels, and we allowed at most a fifth. With each missed one put at a band edge, it was off by 17% of the gap on average, and a guess of mid-gap by 24%. That leaves out 54 more, which it hadn't settled or hadn't been run for. Of the 33 in hosts other than Ge it missed 2, and was off by 9%, against that guess's 24%."}, "notes": ["Charges from +2 to −2 were calculated, in a supercell of 72 atoms whose images lie 9.5 Å apart. There, at one mean-value k-point, away from Γ, VASP relaxed 19 defect structures with PBEsol, and then, with r²SCAN, the best at each charge that the defect held. A relaxation stops, often at its first step in the second functional, once it is predicted to gain under 4 meV more in the first or 8 meV in the second, and that gain is counted. One that runs out of steps may have up to 50 meV left. The size correction (after Kumagai and Oba) uses a static permittivity of 9.6 to 10.6 by axis.", "The 4f electrons of Er are held in the core, so any band edge, level or trapping that they would bring is left out.", "An electron that might trap itself beside it wasn't sought. Only the nearest neighbours are listed, so longer bonds may be left out.", "The remaining notes are on the crystal's structure and ground state.", "The gap in r²SCAN is typically 20 to 30% too narrow, by our tests."], "caution": "Some of these results are doubtful; see the notes after them.", "values": {"host_band_gap_eV": 3.2, "stable_charges": [0], "transition_levels": []}, "structure": {"cell": {"a": 3.183, "c": 5.183}, "sites": [["Ga", "2b", "1/3", "2/3", 0], ["N", "2b", "1/3", "2/3", 0.3768]], "relaxed_in": "r²SCAN", "starting_structure": "a calculated one from the Materials Project"}, "ground_state": {"method": "r²SCAN", "program": "our DFT code", "energy_above_hull_meV_per_atom": 0, "magnetic_order": "none"}, "notes_on_the_results": {"notes": ["VASP then relaxed the perfect cell and two of the defect's structures in HSE06, on the same lattice. The perfect cell's atoms hardly moved. The valence-band top is the perfect cell's highest level, moved by r²SCAN's step from its k-point to the true top, and the gap of 3.2 eV is HSE06's by our DFT code.", "With r²SCAN, VASP also relaxed the states that are stable or nearly so in a larger supercell, of 140 atoms whose images lie 12.2 Å apart, and corrected them likewise. That changed their energies by −0.06 eV at 0. HSE06 wasn't run in that cell, and its energies at those charges are given the same changes.", "The defect is neutral at every Fermi level, with no level found in the gap. No positive state was found to be stable in the gap. No negative state was found to be stable in the gap.", "Counting from the valence-band top, the study from r²SCAN's energies, in the same gap, has no level in the gap.", "At a charge of 0, it has 4 N at 2.12 to 2.16 Å, where Ga had 4 N at 1.95 Å.", "The defect's own relaxation in HSE06 gained 0.01 eV at +2 and 0.01 eV at 0.", "HSE06 often makes so wide a gap too narrow, by a few tenths of an eV or, in the widest, by over 2 eV, so levels may lie further from one edge or both than is given, and one just inside the true gap may be missed.", "The functionals r²SCAN, HSE06 and DD-RSH-CAM agree that this defect stays neutral, with no donor or acceptor level. These results aren't independent: each hybrid starts from r²SCAN's structures and spins and tries no other charge, and r²SCAN takes HSE06's band edges.", "Across a series of dopants on Ga's site in this crystal, r²SCAN, HSE06 and DD-RSH-CAM mostly agree on the trend of the levels that all three give as values. Among 13 dopants, 24 pairs of those levels have the same charges and lie at least 5% of the gap apart in some functional, and all three put 23 of these pairs in the same order. That leaves out any level that one of them doesn't settle, on which they may agree less. On whether a dopant can turn positive, negative, both or neither anywhere in the gap, they agree for 11 of the 13 whose stable charges all three give."]}, "run_times": {"this_property": ["Our DFT code, r²SCAN single point (4 atoms, 245 k-points): 5 s on 4 vCPUs (AMD EPYC).", "Our DFT code, HSE06 single point (4 atoms, 245 k-points): 9 s on 16 vCPUs (AMD EPYC).", "Our DFT code, r²SCAN single point with band energies (4 atoms, 486 k-points, bands at 4 k-points): 3 s on 4 vCPUs (AMD EPYC).", "Our DFT code, r²SCAN DFPT Γ-point phonons, permittivity and Born charges with their ground state (4 atoms, 486 k-points, further k-points of its own for the field's response): 17 s on 4 vCPUs (AMD EPYC).", "pydefect, finite-size charge corrections, 19 runs: 2 to 4 s each on 4 vCPUs, summing to 48 s.", "Its runs, timed or not, include those on the perfect crystal, and the semilocal search for the defect's structures."]}}